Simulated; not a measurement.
{"material": "amorphous Si₅₆Mg₄₄ oxide", "family": "silicate glasses and oxynitrides", "design": {"base": "Si", "second": "Mg", "second_percent": 44, "third": null, "third_percent": 0, "fourth": null, "fourth_percent": 0, "nitrogen": 0}, "nominal_atomic_percent": {"Mg": 17.19, "O": 60.94, "Si": 21.88}, "method": "One cell of this glass, which learned potentials quenched from the melt and DFT then relaxed. One cell's values scatter about the glass's. Springs kept the hot anions from pairing. So fast a quench leaves more disorder than a real glass has, and the composition may really crystallise or unmix. VASP then calculated the cells in r²SCAN+rVV10 at one k-point, without spin. A cell counts as relaxed if no force is over 0.15 eV/Å. A learned potential proposes how the ions follow a strain or a field, and directions in which it slides are pinned. That can leave one cell's modulus a fifth too high. The moduli are Voigt's averages, an upper bound. Neighbours are counted within 1.32 times the cation's usual distance to its three nearest anions, and their means are over the cations. The mean bond length averages each kind of bond's median. The formation energy is from the elements' crystals and molecules, whose runs had their own cutoff and k-meshes, with no correction. The electrons' responses are plain r²SCAN's. The spectrum is of independent electrons on a finer mesh, with the empty bands raised by HSE06's shift. Tauc's line is fitted where α is 30,000 to 200,000 per cm, and no gap is given where it ends well below the cells' lowest transitions. The index is at 633 nm, from ε∞ in a finite field, with that spectrum's dispersion.", "check_against_measurements": {"summary": "Against measurements on dense films and bulk glasses of oxides and oxynitrides, this method's mean error, and its root-mean-square error in a change, were: density 1% low and 5% (45 cases); Young's modulus 18% low and 21% (29 cases); index 1% high and 3% (34 cases); dielectric constant κ 3% low and 37% (76 cases); Tauc gap 13% low and 23% (31 cases, and 1 with no value). Over amorphous materials of all sorts, they were 1% high and 2% for 50 bond lengths, and 1% high and 13% for 53 coordination numbers. No formation energy or thermal conductivity was compared.", "properties": {"density": {"bar": "met", "least_change_taken_as_resolved": "12%"}, "Young's modulus": {"bar": "missed, with an error in a change of 21% (23% among films), against a bar of 11% and 64% for predicting no change", "least_change_taken_as_resolved": "26%"}, "refractive index": {"bar": "missed, with an error in a change of 4.1% among films, against a bar of 3.5% and 19% for predicting no change", "least_change_taken_as_resolved": "7%"}, "dielectric constant κ": {"bar": "missed, with an error in a change of 37% (45% among films), against a bar of 15% and 90% for predicting no change", "least_change_taken_as_resolved": "57%"}, "Tauc gap": {"bar": "missed, with an error in a change of 23%, against a bar of 9% and 39% for predicting no change", "least_change_taken_as_resolved": "26%"}, "mean bond length": {"bar": "missed, with an error in a change of 2.7% among films, against a bar of 2% and 22% for predicting no change", "least_change_taken_as_resolved": "4%"}, "mean coordination number": {"bar": "missed, with an error in a change of 13% (15% among films), against a bar of 10% and 69% for predicting no change", "least_change_taken_as_resolved": "17%"}}}, "atoms_in_the_cell": {"Mg": 18, "O": 62, "Si": 22}, "density_g_per_cm3": 2.765, "youngs_modulus_gpa": 98.931, "mean_coordination": 4.425, "mean_bond_length_angstrom": 1.841, "formation_energy_ev_per_atom": -2.978, "static_dielectric_constant": 7.378, "refractive_index": 1.588, "tauc_gap_ev": 5.699, "bulk_modulus_gpa": 73.528, "shear_modulus_gpa": 38.773, "electronic_dielectric_constant": 2.489, "hse06_gap_between_levels_at_gamma_ev": 5.902, "failures": [], "structure_from_the_learned_potential": {"cubic_cell_side_angstrom": 10.741, "positions_angstrom": {"Mg": [[4.781, 8.277, 3.134], [10.374, 5.742, 1.014], [6.092, 0.359, 9.181], [1.459, 7.101, 3.398], [8.368, 8.791, 7.777], [5.845, 1.295, 6.006], [10.065, 9.859, 3.087], [7.748, 6.302, 6.501], [3.464, 9.886, 8.878], [0.801, 8.244, 8.43], [2.805, 3.411, 5.71], [3.934, 6.55, 8.846], [1.39, 4.069, 2.745], [8.437, 1.491, 4.642], [8.888, 10.236, 10.635], [10.514, 3.803, 7.891], [3.195, 7.365, 0.625], [5.299, 9.127, 6.38]], "O": [[4.588, 2.957, 6.299], [3.193, 5.699, 10.418], [0.988, 7.255, 1.251], [5.35, 4.0, 0.254], [0.015, 8.374, 4.147], [1.95, 6.675, 8.075], [9.165, 5.148, 7.531], [10.107, 8.26, 6.942], [8.411, 10.572, 8.633], [9.14, 6.609, 5.065], [6.651, 3.259, 7.672], [7.801, 7.051, 8.421], [5.281, 4.515, 3.403], [7.908, 1.075, 6.455], [6.831, 7.54, 0.921], [6.876, 9.738, 10.309], [5.884, 10.284, 4.825], [8.942, 2.473, 8.406], [10.523, 0.731, 7.386], [6.744, 2.443, 4.392], [7.2, 3.334, 1.914], [4.703, 8.037, 10.063], [3.212, 3.047, 9.931], [9.484, 1.355, 0.422], [8.866, 9.182, 1.652], [9.955, 6.137, 9.928], [4.637, 7.542, 7.342], [4.837, 7.545, 4.876], [2.756, 8.726, 3.059], [7.343, 8.567, 6.06], [4.323, 0.262, 10.258], [1.016, 6.652, 5.615], [2.195, 8.742, 10.242], [3.342, 5.561, 6.066], [2.626, 5.489, 3.563], [3.236, 0.373, 2.064], [6.889, 2.178, 10.068], [8.76, 6.606, 2.308], [7.969, 4.7, 3.949], [1.165, 0.173, 3.716], [2.167, 1.107, 8.594], [4.373, 6.653, 2.045], [3.28, 4.117, 1.654], [8.534, 10.319, 4.211], [5.507, 1.479, 1.44], [7.873, 4.601, 9.703], [1.836, 1.274, 6.011], [5.136, 9.476, 1.489], [7.016, 8.333, 3.396], [1.875, 9.665, 7.497], [5.102, 10.647, 7.581], [0.015, 3.734, 1.262], [1.971, 2.765, 4.036], [4.597, 4.791, 8.388], [5.91, 5.411, 6.239], [0.494, 2.954, 9.532], [10.674, 5.394, 3.25], [10.258, 1.965, 4.662], [0.84, 9.808, 1.595], [10.409, 8.972, 10.042], [1.349, 4.265, 6.841], [1.398, 1.574, 0.475]], "Si": [[8.737, 5.843, 8.964], [5.321, 4.086, 7.196], [8.942, 0.98, 7.655], [5.897, 8.645, 0.186], [10.672, 2.386, 0.383], [7.898, 7.978, 2.045], [1.926, 2.147, 9.794], [4.663, 6.545, 6.077], [0.823, 8.665, 0.383], [1.847, 5.808, 6.75], [2.101, 10.123, 2.624], [7.26, 9.435, 4.647], [1.037, 1.58, 4.573], [6.726, 3.73, 3.449], [4.521, 0.24, 1.098], [3.971, 5.244, 2.711], [10.43, 7.609, 5.516], [9.169, 5.738, 3.654], [1.375, 0.425, 7.327], [6.232, 2.756, 0.765], [7.588, 3.214, 8.972], [3.762, 4.281, 0.067]]}}, "structure_relaxed_by_dft": {"cubic_cell_side_angstrom": 10.713, "positions_angstrom": {"Mg": [[4.765, 8.261, 3.123], [10.356, 5.72, 1.014], [6.087, 0.362, 9.138], [1.448, 7.087, 3.392], [8.332, 8.779, 7.774], [5.814, 1.285, 5.966], [10.031, 9.845, 3.071], [7.725, 6.304, 6.491], [3.472, 9.837, 8.857], [0.794, 8.221, 8.409], [2.803, 3.393, 5.695], [3.911, 6.533, 8.829], [1.392, 4.063, 2.742], [8.413, 1.491, 4.627], [8.847, 10.218, 10.604], [10.488, 3.801, 7.873], [3.164, 7.353, 0.638], [5.264, 9.104, 6.358]], "O": [[4.578, 2.941, 6.287], [3.173, 5.689, 10.4], [0.974, 7.24, 1.252], [5.352, 3.995, 0.254], [0.017, 8.371, 4.135], [1.939, 6.652, 8.055], [9.139, 5.145, 7.509], [10.073, 8.251, 6.934], [8.37, 10.561, 8.616], [9.113, 6.608, 5.055], [6.649, 3.264, 7.659], [7.771, 7.041, 8.416], [5.274, 4.514, 3.407], [7.88, 1.073, 6.431], [6.814, 7.501, 0.9], [6.853, 9.709, 10.274], [5.851, 10.243, 4.794], [8.936, 2.47, 8.376], [10.496, 0.698, 7.357], [6.712, 2.426, 4.382], [7.202, 3.335, 1.916], [4.671, 8.022, 10.03], [3.209, 3.033, 9.91], [9.443, 1.351, 0.432], [8.845, 9.149, 1.638], [9.957, 6.129, 9.899], [4.615, 7.524, 7.327], [4.816, 7.526, 4.858], [2.748, 8.695, 3.028], [7.32, 8.537, 6.047], [4.317, 0.265, 10.226], [1.01, 6.64, 5.596], [2.174, 8.715, 10.207], [3.332, 5.535, 6.048], [2.617, 5.487, 3.552], [3.232, 0.379, 2.061], [6.886, 2.167, 10.046], [8.733, 6.569, 2.3], [7.954, 4.68, 3.969], [1.159, 0.174, 3.703], [2.16, 1.097, 8.572], [4.375, 6.641, 2.032], [3.284, 4.101, 1.656], [8.503, 10.295, 4.195], [5.508, 1.479, 1.453], [7.877, 4.59, 9.698], [1.84, 1.266, 5.992], [5.131, 9.448, 1.486], [6.999, 8.293, 3.384], [1.889, 9.62, 7.472], [5.081, 10.618, 7.552], [0.026, 3.725, 1.265], [1.99, 2.756, 4.018], [4.586, 4.777, 8.377], [5.897, 5.397, 6.224], [0.491, 2.943, 9.513], [10.656, 5.382, 3.251], [10.231, 1.974, 4.635], [0.826, 9.789, 1.583], [10.36, 8.959, 10.001], [1.338, 4.242, 6.814], [1.391, 1.556, 0.485]], "Si": [[8.723, 5.84, 8.95], [5.314, 4.073, 7.18], [8.921, 0.979, 7.628], [5.877, 8.613, 0.178], [10.64, 2.376, 0.386], [7.877, 7.942, 2.03], [1.925, 2.13, 9.776], [4.647, 6.525, 6.06], [0.798, 8.644, 0.375], [1.837, 5.787, 6.726], [2.091, 10.099, 2.608], [7.235, 9.401, 4.629], [1.041, 1.581, 4.556], [6.711, 3.721, 3.449], [4.519, 0.245, 1.096], [3.968, 5.237, 2.709], [10.4, 7.605, 5.504], [9.148, 5.719, 3.655], [1.379, 0.409, 7.304], [6.234, 2.752, 0.767], [7.586, 3.21, 8.956], [3.762, 4.271, 0.065]]}}, "run_times": ["melt and quench on the learned potential PET-MAD-S 1.6, 4 runs (100 to 102 atoms): 5,545 to 8,483 s each on 4 vCPUs (AMD EPYC).", "r²SCAN+rVV10 relaxation in VASP, 6 runs (100 to 102 atoms): 176 to 380 s each on 16 vCPUs (AMD EPYC, Intel Xeon).", "r²SCAN response to a field in VASP, 4 runs (100 to 102 atoms): 660 to 956 s each on 16 vCPUs (AMD EPYC).", "r²SCAN+rVV10 force constants in VASP, 4 runs (100 to 102 atoms): 433 to 696 s each on 16 vCPUs (AMD EPYC, Intel Xeon).", "r²SCAN+rVV10 elastic constants in VASP, 6 runs (100 to 102 atoms): 615 to 2,282 s each on 16 vCPUs (AMD EPYC, Intel Xeon).", "HSE06 levels in VASP, 4 runs (100 to 102 atoms): 110 to 140 s each on 16 vCPUs (AMD EPYC, Intel Xeon).", "r²SCAN optical spectrum in VASP, 4 runs (100 to 102 atoms): 346 to 612 s each on 16 vCPUs (AMD EPYC, Intel Xeon).", "melt and quench on the learned potential PET-MAD-S 1.6 (with VASP's single points, to correct its pressure), 2 runs (100 atoms): 5,163 to 6,474 s each on 4 vCPUs (AMD EPYC, Intel Xeon)."]}